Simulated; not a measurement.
{"formula": "MgSnP2O7", "space_group": "P2_1/c", "property": "Bader charges", "method": {"name": "r²SCAN, with Bader's analysis of the density", "program": "our DFT code", "known_error": "In our tests on over 100 crystals, our DFT code's and VASP's mean charges of an element differed by 0.01 e in the median, and by about 0.3 e at most, in perchlorates, where our DFT code's match a calculation with all the electrons."}, "notes": ["Sites are numbered by element in the order of the structure's list, and are given only where an element's atoms differ by 0.05 e or more.", "A Bader charge is not an oxidation state: in a salt it's usually smaller, and in an alloy it also counts how the atoms share the space.", "Our own script averages the atoms' charges, and gives any maximum of the density on a bond between two like atoms of a non-metal or metalloid to those atoms.", "The values leave out spin–orbit coupling.", "The remaining notes are on the crystal's structure and ground state.", "The gap in r²SCAN is typically 20 to 30% too narrow, by our tests."], "caution": "The crystal's structure or ground state is in some doubt; see the notes after the results.", "values": {"mean_charges_e": {"Mg": 1.79, "Sn": 1.52, "P": 3.89, "O": -1.58}, "charges_of_unlike_sites_e": {"O1": -1.6, "O2": -1.6, "O3": -1.56, "O4": -1.62, "O5": -1.61, "O6": -1.57, "O7": -1.54}, "mean_basin_volumes_Å3": {"Mg": 5.2, "Sn": 20.2, "P": 2.8, "O": 15.9}}, "structure": {"cell": {"a": 6.971, "b": 9.402, "c": 9.316, "beta": 109.73}, "sites": [["Mg", "4e", 0.1881, 0.0564, 0.2941], ["Sn", "4e", 0.303, 0.1134, 0.9483], ["P", "4e", 0.0159, 0.7055, 0.9608], ["P", "4e", 0.4044, 0.7355, 0.7275], ["O", "4e", 0.0163, 0.5945, 0.8444], ["O", "4e", 0.011, 0.1435, 0.0991], ["O", "4e", 0.1504, 0.181, 0.4642], ["O", "4e", 0.2252, 0.6847, 0.0983], ["O", "4e", 0.3603, 0.5778, 0.7207], ["O", "4e", 0.4025, 0.2291, 0.3121], ["O", "4e", 0.4206, 0.696, 0.3776]], "relaxed_in": "r²SCAN", "starting_structure": "a calculated one from the Materials Project"}, "ground_state": {"method": "r²SCAN", "program": "our DFT code", "energy_above_hull_meV_per_atom": 36, "magnetic_order": "none"}, "notes_on_the_results": {"notes": ["The remaining notes are on the crystal's structure and ground state.", "The crystal's relaxation moved far from the starting structure.", "Learned potentials relaxed some other structures of this formula and put them higher, and DFT didn't calculate them, so one may still be lower."]}, "run_times": {"this_property": ["Our DFT code, r²SCAN single point with Bader charges (44 atoms, 72 k-points): 41 s on 16 vCPUs (AMD EPYC)."]}}